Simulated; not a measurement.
{"formula": "Gd2Ni2In", "space_group": "Cmmm", "property": "magnetic ground state among collinear orders", "method": {"name": "r²SCAN", "program": "dft", "known_error": "On compounds whose moments are Gd's in our tests, it told rightly whether a magnet has a net moment or is an antiferromagnet in 74 of 88, and gave a net moment to 14 of the 68 antiferromagnets. Its competing phases and elements may have used one too. Put on one zero, their energies agreed within 0.13 meV per atom in nine of ten, but about one magnetic run in fifty ended in another state."}, "notes": ["The moments are spins alone, and a site's is that within a sphere whose radius is about 0.4 of its atom's shortest bond.", "r²SCAN can choose the wrong magnetic order in a metal."], "caution": "Some of these results are doubtful; see the notes after them.", "structure": {"cell": {"a": 3.902, "b": 14.232, "c": 3.727}, "sites": [["Gd", "4i", 0, 0.1375, 0], ["Ni", "4j", 0, 0.3004, 0.5], ["In", "2c", 0.5, 0, 0.5]], "relaxed_in": "r²SCAN", "starting_structure": "a calculated one from the Materials Project"}, "values": {"magnetic_order": "antiferromagnetic", "kind_of_order_is_decided_in_this_method": true, "net_moment_μB_per_formula_unit": 0.0, "site_moments_μB": {"Gd": [7.09, -7.09]}, "list_of_orders": [{"order": "the ground state's order (spins opposed in all of the Gd–Gd pairs at 3.74 Å and none at 3.92 Å)", "energy_meV_per_magnetic_atom": -8.5}, {"order": "spins opposed in 3/4 of the Gd–Gd pairs at 3.74 Å and none at 3.92 Å", "energy_meV_per_magnetic_atom": -3.2}, {"order": "spins opposed in half of the Gd–Gd pairs at 3.74 Å and none at 3.92 Å", "energy_meV_per_magnetic_atom": -1.2}, {"order": "spins opposed in none of the Gd–Gd pairs at 3.74 Å and all at 3.92 Å", "energy_meV_per_magnetic_atom": -0.1}, {"order": "parallel spins", "energy_meV_per_magnetic_atom": 0}]}, "measured": ["The measured magnetic order of its Gd atoms is antiferromagnetic, down to 1.9 K, by magnetic and heat-capacity measurements (quoted by Baran et al., arXiv:2207.05651, 2022).", "A real order can be non-collinear, or repeat over a longer distance than any of the few arrangements that are calculated."], "ground_state": {"method": "r²SCAN", "program": "dft", "energy_above_hull_meV_per_atom": 0}, "notes_on_the_results": {"notes": ["By their coarse meshes of k-points, the list's energies can be several meV off.", "Learned potentials relaxed some other structures of this formula and put them higher, and DFT didn't calculate them, so one may still be lower.", "Spins are opposed in all of the Gd–Gd pairs at 3.73 Å and in all at 3.75 Å.", "This is the lowest state found from 12 collinear starts. The list's distances and energies, per Gd, are from rougher runs with fewer k-points, on the structure relaxed from parallel spins. With the two compared states relaxed and with the full k-points, this state lies 6.0 meV per Gd below parallel spins. The list leaves out further states, from +1.0 up."]}}